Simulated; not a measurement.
{"formula": "TmCuW2O8", "space_group": "P2/c", "property": "effective masses", "method": {"name": "r²SCAN without spin–orbit coupling or phonons, as the bare bands' conductivity masses, averaged over each edge's carriers at 300 K", "program": "Our DFT code and BoltzTraP2 26.3.1"}, "notes": ["A carrier's mass is the harmonic mean over directions.", "The distance to the next band is the least at one k-point, among the states within 0.1 eV of the edge.", "Spin–orbit coupling on its heavy atoms can change the masses markedly.", "Real 4f levels, which are left out, can lie within the gap, and then take the place of a band edge.", "Coordinates of k are in the reciprocal axes of the conventional cell.", "The remaining notes are on the crystal's structure and ground state.", "Tm is calculated as trivalent, with its 4f electrons held in the core, so their moment and levels are left out. Its PAW file is pslibrary's, regenerated with an added f projector that was set by agreement with VASP.", "r²SCAN binds monovalent Cu in oxides too weakly against divalent Cu and the metal, by about 0.1 eV for each Cu atom in our test against measurement. So it makes Cu₂O unstable against CuO and Cu, though the real one is stable. Tm's empty 4f level may really lie below the conduction band, and narrow the gap.", "r²SCAN puts Cu's and Ag's filled d levels too high, so such a compound's gap is typically 0.8 to 1.5 eV too narrow, and can close.", "The ground state's values with spin–orbit coupling are our DFT code's without it, plus the changes that VASP finds in r²SCAN, since our DFT code can't add it with our PAW files that hold 4f electrons in the core."], "caution": "Some of these results are doubtful; see the notes after them.", "structure": {"cell": {"a": 4.978, "b": 5.845, "c": 10.814, "beta": 114.51}, "sites": [["Tm", "2e", 0, 0.1844, 0.25], ["Cu", "2f", 0.5, 0.7898, 0.25], ["W", "4g", 0.2355, 0.3219, 0.9853], ["O", "4g", 0.1541, 0.4113, 0.6136], ["O", "4g", 0.2157, 0.1323, 0.1116], ["O", "4g", 0.2708, 0.1294, 0.8633], ["O", "4g", 0.3446, 0.3878, 0.4043]], "relaxed_in": "r²SCAN", "starting_structure": "a measured one from the Crystallography Open Database"}, "values": {"electron_mass_mₑ": 3.2, "electron_masses_by_direction_mₑ": {"along b": 2.3, "at 2° from [10−1]": 2.7, "at 21° from the normal to the bc plane": 7.6}, "electron_density_of_states_mass_mₑ": 4.7, "effective_density_of_conduction_states_at_300_K_per_cm3": 2.6e+20, "conduction_bottom_at": "zone-boundary point k = (0, 0.5, 0)", "distance_to_the_next_conduction_band_eV": 0.0, "hole_mass_mₑ": 3.1, "hole_masses_by_direction_mₑ": {"at 11° from c": 1.6, "at 11° from the normal to the bc plane": 4.1, "along b": 8.5}, "hole_density_of_states_mass_mₑ": 3.2, "effective_density_of_valence_states_at_300_K_per_cm3": 1.4e+20, "valence_top_at": "zone-boundary point k = (0.5, 0.5, 0)", "distance_to_the_next_valence_band_eV": 0.18}, "ground_state": {"method": "r²SCAN", "program": "our DFT code", "energy_above_hull_meV_per_atom": 9, "magnetic_order_without_4f_moments": "none"}, "notes_on_the_results": {"notes": ["The gap of these bands, 1.09 eV, is well under HSE06's with spin–orbit coupling, 2.03, so their edges may be other states than the real ones, or have other shapes."], "on_the_method": {"known_error": "We have no test on bands as narrow as its electrons' and holes', whose masses depend strongly on the functional, and whose real carriers often hop as small polarons."}}, "run_times": {"this_property": ["Our DFT code, r²SCAN single point with band energies, 5 runs (24 atoms, 36 k-points): from 12 s (bands at 57 k-points) to 26 s (bands at 289 k-points) on 16 vCPUs (AMD EPYC), summing to 1.8 min.", "Our DFT code, r²SCAN single point with band energies, 2 runs (24 atoms, 36 k-points): 14 s (bands at 1 k-point) and 15 s (bands at 5 k-points) on 4 vCPUs (AMD EPYC).", "BoltzTraP2, band interpolation and Boltzmann transport (24 atoms, 7 bands, 573 irreducible k-points): 20 s on 4 vCPUs (AMD EPYC).", "Together these used 32 vCPU-minutes."]}}